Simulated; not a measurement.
{"material": "amorphous SiO₂/largely crystalline HfO₂ with an oxide layer of 75% Be and 25% Y", "family": "dipole layers between amorphous silica and largely crystalline hafnia", "design": {"dopant": "Be", "codopant": "Y", "share": 25}, "added_cations_1e14_per_cm2": {"Be": 5.44, "Y": 1.81}, "method": "Learned potentials made this structure. NEP89 quenched the two films, and PET-MAD relaxed them, and then, with every mass set to 25 u, melted the middle of the stack at 5000 K, held it at 3200 K for 4.5 ps, cooled it to 1400 K in 9 ps and then to 100 K, and relaxed it. r²SCAN at 500 eV (PAW, Γ point, dipole correction) then relaxed it for up to 12 steps, towards 0.12 eV/Å. Atoms tagged 0 stayed where the potentials put them, and those tagged 2 moved as one body. The undoped stacks' and crystalline oxides' values were calculated beforehand in the DFT code, with the same PAW files. A threshold shift is the vacuum step of a blank, which is the same stack with a layer of HfO₂, less this stack's.", "check_against_measurements": "This method missed its check: for six elements, differences between mean shifts were 0.32 V off, where 0.25 was allowed and predicting no change gives 0.44. That supports a large change's direction, and not its size. The other quantities are unchecked. No measured shift was compared for Be. Measured with Y alone, in other stacks: −0.14 V for 0.1 nm of its oxide, and −0.22 V for 0.7 nm (Zheng et al., IEEE Transactions on Electron Devices, 2022).", "limits": "There is no silicon channel, gate metal or fixed charge, and the layer was put at the interface by hand. The potentials have no explicit long-range electrostatics. PET-MAD's energies favour large dipoles more than r²SCAN's do, so it probably exaggerates differences between layers. The slab's free faces can set its gap. The melt's height is fixed by an assumed volume for each oxide, which the added thickness mostly repeats.", "note": "This is one small glass. Its step scatters from glass to glass by 0.6 to 1.2 V, depending on the layer, so only the mean of many is a prediction. A state's shares are as the DFT code divides it among the atoms, and another division would give other shares.", "zero_of_the_shifts": "The blank only adds HfO₂ to HfO₂, which should shift nothing, yet its vacuum step lies 0.26 ± 0.05 V from that of the stack with no layer, for an unknown cause. So the zero of these shifts is unsure by about that much, and those from the blank were mostly more negative than the measured ones. This layer's mean shift is negative from the blank and positive from the stack with no layer, so the calculation doesn't show which way it moves a threshold.", "threshold_shift_of_all_cells_V": {"mean": -0.084, "standard_error": 0.073, "cells": 128, "mean_from_the_stack_with_no_layer": 0.18}, "r2SCAN": {"vacuum_step_hafnia_less_silica_eV": -1.097, "slab_gap_eV": 4.311, "highest_filled_state_shares": {"O": 0.95, "Si": 0.0, "Hf": 0.04, "Be": 0.01, "Y": 0.0}, "lowest_empty_state_shares": {"O": 0.41, "Si": 0.0, "Hf": 0.59, "Be": 0.0, "Y": 0.0}, "threshold_shift_V": 0.09, "largest_force_left_eV_per_angstrom": 0.094, "dopants": {"Be": {"effective_coordination_number": 3.22, "oxygen_bond_angstrom": 1.59, "share_of_its_oxygens_on_Si": 0.52, "share_of_its_oxygens_on_Hf": 0.67}, "Y": {"effective_coordination_number": 5.45, "oxygen_bond_angstrom": 2.27, "share_of_its_oxygens_on_Si": 0.58, "share_of_its_oxygens_on_Hf": 0.5}}, "Si_O_Si_bridges": 41, "oxygens_on_one_Si": 14, "O_O_bonds": 0}, "structure_from_the_learned_potentials": {"cell_angstrom": [10.5, 10.5, 28.0], "elements": "O Si O Si O O O O O O Si O Si O O O O Si O Si O O O Si O O Si O O O O Si Si Si O O Si O Si O O O O O O O Si Si Si O Si O Si Si O Si O O O O Si O Si Si O O O O O O Si O O Hf O O Hf Hf Hf Hf O Hf O O Hf O Hf Hf Hf Hf O Hf O O O Hf O O Hf Hf O O O O O O O O O O O Hf Hf O O O O O Hf O Hf Hf O Hf Hf O O O Hf O O O O O O O Hf O O O O O O O O Be Be O O Be O O Be Y O Y Be O O O Be", "tags": "01110011101001001010010001100110000011100011000111010000011110111111101121121222211212222111122112211222212212121121222121121112222112111112121111111111111111111", "positions_angstrom": [[3.092, 1.121, 7.645], [2.322, 9.478, 11.073], [5.512, 5.976, 9.415], [8.183, 8.378, 10.636], [2.183, 6.984, 5.854], [3.866, 6.94, 7.894], [1.5, 2.127, 9.762], [9.564, 8.218, 9.754], [9.669, 2.945, 14.552], [9.058, 6.115, 8.563], [2.54, 1.151, 15.783], [5.565, 9.463, 7.486], [1.804, 0.98, 8.61], [0.369, 6.201, 10.705], [3.583, 2.873, 5.831], [0.832, 9.074, 6.492], [9.666, 3.246, 10.332], [8.568, 6.41, 7.052], [2.136, 10.112, 9.594], [7.041, 9.083, 8.048], [3.903, 4.361, 8.128], [1.118, 8.526, 11.603], [1.005, 6.893, 8.165], [4.42, 4.039, 6.613], [9.868, 6.897, 6.163], [3.679, 8.387, 11.319], [6.854, 1.689, 12.084], [9.535, 0.22, 5.484], [8.294, 2.97, 8.113], [0.861, 3.033, 12.358], [8.489, 9.312, 11.867], [8.001, 0.454, 6.017], [0.483, 0.132, 6.219], [3.167, 1.306, 6.04], [6.786, 10.088, 5.279], [8.024, 4.979, 6.43], [3.66, 6.731, 11.552], [7.509, 6.956, 11.11], [6.158, 3.344, 14.422], [7.524, 7.674, 7.294], [7.779, 2.079, 5.838], [0.487, 0.898, 7.665], [7.051, 8.997, 9.639], [10.23, 6.807, 13.243], [7.997, 10.326, 7.546], [5.934, 3.531, 6.82], [3.774, 6.914, 6.25], [8.142, 3.197, 9.786], [0.655, 3.148, 14.001], [2.693, 0.061, 12.215], [7.532, 3.424, 6.762], [5.139, 6.099, 11.869], [3.947, 5.738, 9.001], [5.308, 9.598, 5.889], [4.627, 8.132, 5.538], [0.841, 7.464, 6.641], [4.285, 0.281, 5.472], [7.374, 1.958, 10.547], [1.588, 1.748, 14.46], [10.328, 0.822, 11.318], [0.343, 2.293, 10.954], [4.343, 5.45, 5.786], [10.306, 6.838, 9.311], [6.424, 5.823, 10.728], [7.284, 4.48, 10.391], [2.384, 6.506, 12.616], [3.347, 0.219, 14.692], [3.031, 5.936, 10.279], [8.176, 1.078, 12.911], [1.712, 0.873, 5.407], [0.797, 6.991, 12.072], [7.276, 4.38, 15.037], [3.798, 3.139, 20.715], [5.664, 8.079, 16.244], [1.349, 4.421, 14.731], [8.998, 8.385, 22.669], [8.004, 0.085, 14.758], [10.295, 3.134, 22.297], [2.384, 8.386, 21.196], [5.047, 3.134, 22.299], [6.518, 10.134, 20.907], [5.456, 9.797, 19.041], [9.339, 9.156, 14.814], [9.047, 6.634, 20.711], [9.528, 7.216, 15.105], [8.998, 1.387, 22.669], [10.295, 6.634, 22.297], [10.296, 10.133, 22.298], [7.632, 1.384, 21.194], [3.592, 6.582, 18.352], [1.687, 0.272, 16.846], [3.802, 2.904, 18.639], [5.344, 6.124, 17.073], [9.047, 10.133, 20.712], [3.749, 8.387, 22.672], [6.555, 1.7, 17.277], [4.669, 7.654, 14.474], [3.748, 4.891, 22.673], [2.382, 4.888, 21.198], [7.111, 5.178, 17.083], [6.438, 1.87, 15.169], [0.939, 4.885, 22.719], [3.748, 1.388, 22.672], [8.998, 4.886, 22.67], [1.27, 6.636, 20.908], [5.42, 3.53, 17.281], [9.049, 3.135, 20.711], [6.192, 8.384, 22.717], [2.506, 8.443, 19.072], [6.52, 3.134, 20.908], [4.681, 3.988, 14.703], [5.046, 10.134, 22.298], [1.537, 8.602, 17.335], [0.655, 2.97, 17.346], [6.191, 1.384, 22.72], [6.425, 3.082, 12.832], [1.269, 3.135, 20.91], [1.27, 10.136, 20.909], [7.633, 4.884, 21.194], [3.36, 2.321, 16.515], [2.382, 1.386, 21.198], [0.884, 4.892, 16.91], [10.255, 1.23, 18.78], [7.632, 8.385, 21.194], [8.954, 10.184, 18.505], [2.99, 4.759, 19.157], [2.368, 1.624, 19.051], [3.798, 10.136, 20.714], [5.046, 6.634, 22.297], [6.519, 6.634, 20.907], [3.798, 6.637, 20.713], [7.694, 4.765, 18.951], [7.724, 1.471, 19.044], [0.94, 8.385, 22.721], [8.16, 3.159, 16.971], [3.325, 7.756, 16.611], [9.346, 3.115, 18.642], [5.139, 1.39, 18.804], [1.35, 6.569, 18.134], [0.94, 1.384, 22.721], [5.692, 10.098, 17.084], [6.191, 4.883, 22.719], [7.401, 8.976, 19.058], [8.21, 0.427, 16.719], [3.022, 4.948, 16.673], [2.401, 0.734, 13.516], [1.113, 1.537, 18.078], [5.03, 8.002, 18.55], [10.157, 8.8, 17.842], [0.42, 6.188, 19.349], [9.466, 5.252, 16.124], [10.415, 4.838, 18.882], [8.777, 3.813, 15.482], [4.775, 9.581, 13.291], [5.695, 0.606, 12.178], [3.069, 6.226, 14.902], [4.132, 3.773, 16.142], [7.544, 7.124, 16.152], [6.476, 9.422, 14.681], [0.928, 7.21, 15.731], [9.105, 0.198, 11.925]]}, "structure_after_r2SCAN": {"cell_angstrom": [10.5, 10.5, 28.0], "elements": "O Si O Si O O O O O O Si O Si O O O O Si O Si O O O Si O O Si O O O O Si Si Si O O Si O Si O O O O O O O Si Si Si O Si O Si Si O Si O O O O Si O Si Si O O O O O O Si O O Hf O O Hf Hf Hf Hf O Hf O O Hf O Hf Hf Hf Hf O Hf O O O Hf O O Hf Hf O O O O O O O O O O O Hf Hf O O O O O Hf O Hf Hf O Hf Hf O O O Hf O O O O O O O Hf O O O O O O O O Be Be O O Be O O Be Y O Y Be O O O Be", "tags": "01110011101001001010010001100110000011100011000111010000011110111111101121121222211212222111122112211222212212121121222121121112222112111112121111111111111111111", "positions_angstrom": [[3.092, 1.121, 7.645], [2.385, 9.452, 10.968], [5.514, 5.989, 9.408], [8.204, 8.392, 10.605], [2.183, 6.984, 5.854], [3.866, 6.94, 7.894], [1.582, 2.188, 9.679], [9.571, 8.235, 9.708], [9.944, 2.953, 14.378], [9.058, 6.115, 8.563], [2.847, 1.158, 15.55], [5.565, 9.463, 7.486], [1.804, 0.98, 8.61], [0.371, 6.229, 10.709], [3.583, 2.873, 5.831], [0.832, 9.074, 6.492], [9.73, 3.292, 10.295], [8.568, 6.41, 7.052], [2.125, 10.086, 9.508], [7.041, 9.083, 8.048], [3.903, 4.361, 8.128], [1.182, 8.543, 11.556], [1.005, 6.893, 8.165], [4.42, 4.039, 6.613], [9.868, 6.897, 6.163], [3.73, 8.343, 11.139], [6.981, 1.728, 11.942], [9.535, 0.22, 5.484], [8.294, 2.97, 8.113], [1.066, 3.067, 12.198], [8.537, 9.376, 11.791], [8.001, 0.454, 6.017], [0.483, 0.132, 6.219], [3.167, 1.306, 6.04], [6.786, 10.088, 5.279], [8.024, 4.979, 6.43], [3.686, 6.717, 11.472], [7.514, 6.985, 11.099], [6.422, 3.404, 14.237], [7.524, 7.674, 7.294], [7.779, 2.079, 5.838], [0.487, 0.898, 7.665], [7.041, 8.995, 9.635], [10.322, 6.852, 13.256], [7.997, 10.326, 7.546], [5.934, 3.531, 6.82], [3.774, 6.914, 6.25], [8.207, 3.244, 9.748], [0.924, 3.152, 13.832], [2.869, 0.043, 12.038], [7.532, 3.424, 6.762], [5.151, 6.075, 11.837], [3.947, 5.738, 9.001], [5.308, 9.598, 5.889], [4.627, 8.132, 5.538], [0.841, 7.464, 6.641], [4.285, 0.281, 5.472], [7.44, 1.969, 10.401], [1.878, 1.758, 14.254], [10.455, 0.847, 11.185], [0.435, 2.339, 10.86], [4.343, 5.45, 5.786], [10.31, 6.841, 9.308], [6.45, 5.83, 10.707], [7.346, 4.524, 10.334], [2.45, 6.548, 12.566], [3.636, 0.215, 14.463], [3.015, 5.87, 10.264], [8.345, 1.177, 12.715], [1.712, 0.873, 5.407], [0.848, 7.022, 12.066], [7.568, 4.415, 14.828], [4.191, 3.092, 20.433], [5.95, 8.104, 16.014], [1.653, 4.406, 14.542], [9.391, 8.338, 22.387], [8.233, 0.084, 14.483], [10.688, 3.087, 22.016], [2.777, 8.34, 20.915], [5.44, 3.088, 22.017], [6.912, 10.088, 20.625], [5.83, 9.802, 18.789], [9.639, 9.262, 14.504], [9.44, 6.587, 20.43], [9.835, 7.412, 15.168], [9.391, 1.34, 22.387], [10.688, 6.587, 22.015], [10.689, 10.087, 22.016], [8.025, 1.338, 20.912], [3.943, 6.561, 18.113], [2.019, 0.251, 16.606], [4.142, 2.884, 18.374], [5.664, 6.139, 16.847], [9.44, 10.086, 20.43], [4.142, 8.341, 22.391], [6.889, 1.717, 17.035], [4.953, 7.644, 14.243], [4.142, 4.844, 22.391], [2.776, 4.841, 20.916], [7.45, 5.199, 16.867], [6.69, 1.92, 14.953], [1.332, 4.838, 22.438], [4.142, 1.341, 22.39], [9.391, 4.839, 22.388], [1.663, 6.59, 20.626], [5.74, 3.546, 17.048], [9.442, 3.088, 20.429], [6.585, 8.337, 22.435], [2.807, 8.424, 18.805], [6.913, 3.087, 20.627], [4.96, 4.076, 14.511], [5.439, 10.087, 22.016], [1.891, 8.542, 17.039], [1.007, 2.932, 17.085], [6.584, 1.337, 22.438], [6.588, 3.147, 12.641], [1.662, 3.088, 20.628], [1.663, 10.09, 20.627], [8.026, 4.838, 20.912], [3.697, 2.318, 16.259], [2.775, 1.339, 20.916], [1.203, 4.884, 16.66], [10.618, 1.13, 18.467], [8.025, 8.338, 20.912], [9.302, 10.122, 18.142], [3.343, 4.738, 18.905], [2.727, 1.582, 18.776], [4.191, 10.089, 20.432], [5.439, 6.587, 22.016], [6.912, 6.587, 20.625], [4.191, 6.591, 20.431], [8.057, 4.749, 18.707], [8.105, 1.404, 18.762], [1.333, 8.338, 22.439], [8.482, 3.154, 16.737], [3.68, 7.769, 16.382], [9.728, 3.052, 18.363], [5.501, 1.4, 18.568], [1.663, 6.561, 17.888], [1.333, 1.337, 22.44], [6.015, 10.106, 16.839], [6.584, 4.837, 22.438], [7.789, 8.94, 18.762], [8.5, 0.418, 16.437], [3.345, 4.935, 16.468], [2.673, 0.74, 13.32], [1.476, 1.48, 17.8], [5.35, 8.019, 18.344], [10.358, 8.694, 17.159], [0.789, 6.128, 19.115], [9.751, 5.277, 15.972], [10.795, 4.771, 18.655], [9.072, 3.856, 15.276], [4.99, 9.526, 13.059], [5.837, 0.643, 12.058], [3.426, 6.162, 14.678], [4.442, 3.795, 15.941], [7.85, 7.181, 16.002], [6.714, 9.413, 14.447], [1.341, 7.159, 15.491], [9.22, 0.239, 11.754]]}, "run_times": ["melt and quench of 2 cells with the learned potential PET-MAD, 64 runs (161 atoms): 2,073 to 7,025 s each on 4 vCPUs (AMD EPYC, Intel Xeon).", "r²SCAN relaxation, 128 runs (161 atoms): 112 to 794 s each on 16 vCPUs (AMD EPYC, Intel Xeon).", "HSE06 single point, 4 runs (161 atoms): 350 to 705 s each on 16 vCPUs (AMD EPYC, Intel Xeon)."]}